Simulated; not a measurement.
{"formula": "Li2MnSnS4", "space_group": "Pna2_1", "property": "magnetic ground state among collinear orders", "method": {"name": "r²SCAN", "program": "dft", "known_error": "On insulators without a U in our tests, it told rightly whether a magnet has a net moment or is an antiferromagnet in 124 of 135, missed measured ordered moments by 0.4 μB on average, and gave an order to 9 of 22 that really have none. Its competing phases and elements may have used any of our builds. Put on one zero, their energies agreed within 0.13 meV per atom in nine of ten, but about one magnetic run in fifty ended in another state."}, "notes": ["The moments are spins alone, and a site's is that within a sphere whose radius is about 0.4 of its atom's shortest bond.", "A label such as S2 counts that element's sites, in the structure's order.", "The values with spin–orbit coupling rest on a further run, with no atom moved and the spins started along c. All the others leave it out."], "caution": "Some of these results are doubtful; see the notes after them.", "values": {"magnetic_order": "antiferromagnetic", "kind_of_order_is_decided_in_this_method": true, "net_moment_μB_per_formula_unit": 0.0, "site_moments_μB": {"Mn": [4.2, -4.2], "S2": [0.03, -0.03]}, "with_spin_orbit": {"sizes_of_spin_moments_μB": {"Mn": 4.2}}, "without_it_on_the_same_k_points": {"sizes_of_spin_moments_μB": {"Mn": 4.2}}, "list_of_orders": [{"order": "spins opposed in half of the Mn–Mn pairs at 5.57 Å, half at 5.64 Å and all at 6.45 Å", "energy_meV_per_magnetic_atom": -6.2}, {"order": "the ground state's order (spins opposed in none of the Mn–Mn pairs at 5.57 Å, all at 5.64 Å and none at 6.45 Å)", "energy_meV_per_magnetic_atom": -6.1}, {"order": "spins opposed in all of the Mn–Mn pairs at 5.57 Å, none at 5.64 Å and none at 6.45 Å", "energy_meV_per_magnetic_atom": -5.5}, {"order": "spins opposed in all of the Mn–Mn pairs at 5.57 Å, half at 5.64 Å and none at 6.45 Å", "energy_meV_per_magnetic_atom": -4.3}, {"order": "parallel spins", "energy_meV_per_magnetic_atom": 0}]}, "structure": {"cell": {"a": 13.689, "b": 8.01, "c": 6.45}, "sites": [["Li", "4a", 0.0803, 0.2467, 0], ["Li", "4a", 0.1648, 0.9977, 0.4978], ["Mn", "4a", 0.1657, 0.4935, 0.4969], ["Sn", "4a", 0.0852, 0.7441, 0.9961], ["S", "4a", 0.0804, 0.2478, 0.6189], ["S", "4a", 0.0887, 0.7439, 0.6226], ["S", "4a", 0.1669, 0.4983, 0.1215], ["S", "4a", 0.1668, 0.9916, 0.1184]], "relaxed_in": "r²SCAN", "starting_structure": "a calculated one from the Materials Project"}, "ground_state": {"method": "r²SCAN", "program": "dft", "energy_above_hull_meV_per_atom": 0}, "notes_on_the_results": {"notes": ["By their coarse meshes of k-points, the list's energies can be several meV off.", "With no atom moved, an order that alternates from cell to cell lies 1.3 meV per Mn lower than the order that the search found.", "Spins are parallel out to 5.57 Å, and opposed in all of the Mn–Mn pairs at 5.64 Å and in none at 6.45 Å. The spins form alternating (010) layers, 4.0 Å apart.", "This is the lowest state found from ten collinear starts. The list's distances and energies, per Mn, are from rougher runs with fewer k-points, on the structure relaxed from parallel spins. With the full k-points, and relaxed only where that promised a gain, this state lies 6.0 meV per Mn below parallel spins. Relaxing this order promised next to no gain, so its structure is the one to which the parallel start relaxed. The order that is lowest in the list has no final run to set against this one, so the pattern of the opposed spins is in doubt. The list leaves out further states, from −3.5 up.", "Without a U, the gap in r²SCAN of a compound with moments on an open d shell can be several times too narrow."]}}